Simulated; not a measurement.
{"formula": "Ni2Co2Te5", "space_group": "P-1", "property": "magnetic ground state among collinear orders", "method": {"name": "r²SCAN", "program": "dft", "known_error": "On metals of V to Ni other than oxides and halides in our tests, it told rightly whether a magnet has a net moment or is an antiferromagnet in 82 of 96, made strong magnets' net moments 14% too large on average, and gave moments to 13 of 22 that have no magnetic order. Its competing phases and elements may have used any of our builds. Put on one zero, their energies agreed within 0.13 meV per atom in nine of ten, but about one magnetic run in fifty ended in another state."}, "notes": ["The moments are spins alone, and a site's is that within a sphere whose radius is about 0.4 of its atom's shortest bond.", "A label such as Ni1 counts that element's sites, in the structure's order.", "The values with spin–orbit coupling rest on a further run, with no atom moved and the spins started along c. All the others leave it out.", "Plain r²SCAN's moments in the antiferromagnetic metals that we tested were about right where the measured ones are large, but 1 to 2 μB too high where those are about 2 μB or less. Plain r²SCAN also gives moments, small or large, to many metals that have no magnetic order.", "r²SCAN puts the magnetic metals Cr, Fe and Co too low in energy beside many of their compounds, so this crystal's energy above the hull may be too high."], "caution": "Some of these results are doubtful; see the notes after them.", "values": {"magnetic_order": "antiferromagnetic", "kind_of_order_is_decided_in_this_method": true, "net_moment_μB_per_formula_unit": 0.0, "site_moments_μB": {"Ni1": [0.53, -0.53], "Ni2": [0.66, -0.66], "Co1": [1.24, -1.24], "Co2": [1.26, -1.26]}, "with_spin_orbit": {"sizes_of_spin_moments_μB": {"Ni": {"from": 0.52, "to": 0.63}, "Co": 1.25}}, "without_it_on_the_same_k_points": {"sizes_of_spin_moments_μB": {"Ni": {"from": 0.52, "to": 0.63}, "Co": 1.24}}, "list_of_orders": [{"order": "the ground state's order (spins opposed in all of the Co2–Ni1 pairs at 2.73 Å, all of the Co1–Ni2 pairs at 2.74 Å, all of the Co1–Ni1 pairs at 2.80 Å, all of the Co1–Co1 pairs at 3.82 Å, all of the Ni1–Ni2 pairs at 3.84 Å, none of the Co1–Ni1 pairs at 4.76 Å, none of the Co2–Ni1 pairs at 4.79 Å and none of the Co2–Ni2 pairs at 4.82 Å)", "energy_meV_per_magnetic_atom": -10.9}, {"order": "spins opposed in all of the Co2–Ni1 pairs at 2.73 Å, all of the Co1–Ni2 pairs at 2.74 Å, all of the Co1–Ni1 pairs at 2.80 Å, none of the Co1–Co1 pairs at 3.82 Å, all of the Ni1–Ni2 pairs at 3.84 Å, none of the Co1–Ni1 pairs at 4.76 Å, none of the Co2–Ni1 pairs at 4.79 Å and none of the Co2–Ni2 pairs at 4.82 Å", "energy_meV_per_magnetic_atom": -6.4}, {"order": "spins opposed in all of the Co1–Ni2 pairs at 2.74 Å, all of the Co1–Co1 pairs at 3.82 Å and none of the Co2–Ni2 pairs at 4.82 Å (0.6 μB on only half of the Ni)", "energy_meV_per_magnetic_atom": -3.9}, {"order": "spins opposed in all of the Co1–Ni2 pairs at 2.74 Å, none of the Co1–Co1 pairs at 3.82 Å and none of the Co2–Ni2 pairs at 4.82 Å (0.6 μB on only half of the Ni and 0.8 to 1.1 μB on Co)", "energy_meV_per_magnetic_atom": 0}]}, "structure": {"cell": {"a": 6.673, "b": 6.667, "c": 9.548, "alpha": 77.57, "beta": 77.5, "gamma": 61.37}, "sites": [["Ni", "2i", 0.0941, 0.1066, 0.3062], ["Ni", "2i", 0.3018, 0.3144, 0.9004], ["Co", "2i", 0.1091, 0.0936, 0.8062], ["Co", "2i", 0.3122, 0.3015, 0.3983], ["Te", "2i", 0.0605, 0.7299, 0.4452], ["Te", "2i", 0.1343, 0.4704, 0.1493], ["Te", "2i", 0.266, 0.9368, 0.0535], ["Te", "2i", 0.3297, 0.6729, 0.749], ["Te", "2i", 0.4671, 0.1338, 0.647]], "relaxed_in": "r²SCAN", "starting_structure": "a calculated one from the Materials Project"}, "ground_state": {"method": "r²SCAN", "program": "dft", "energy_above_hull_meV_per_atom": 82}, "notes_on_the_results": {"notes": ["By their coarse meshes of k-points, the list's energies can be several meV off.", "Spins are opposed in all of the Co2–Ni1 pairs at 2.73 Å and in all of the Co1–Ni2 pairs at 2.74 Å.", "This is the lowest state found from 56 collinear starts. The list's distances and energies, per Ni or Co atom, are from rougher runs with fewer k-points, on the structure relaxed from parallel spins. With the two compared states relaxed and with the full k-points, this state lies 15.1 meV per Ni or Co atom below the state that parallel spins led to. Some spins of a parallel start turned over by themselves, so there is no relaxed parallel state to compare with. The list leaves out further states, from −3.4 up."]}}